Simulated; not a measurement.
{"formula": "TaSi", "space_group": "P2_13", "property": "plasma frequency and Fermi velocity", "method": {"name": "r²SCAN", "program": "The DFT code and BoltzTraP2 26.3.1", "known_error": "In our tests on 28 metals, its plasma frequencies missed the measured ones by 13% in the median and were mostly too high, most of all in the magnets Fe and FeSn, at 1.7 and 2.6 times the measured."}, "notes": ["BoltzTraP2 interpolated the bands from 680 irreducible k-points. The sums over the Fermi surface are at 300 K, without spin–orbit coupling. The plasma frequency is Drude's, unscreened. All electrons are taken to have one mean free path λ, which isn't calculated. Correlations that make electrons heavier are left out."], "values": {"plasma_frequency_eV": 4.44, "rms_fermi_velocity_1e5_m_per_s": 6.38, "resistivity_times_mean_free_path_1e-16_ohm_m2": 16.2}, "structure": {"cell": {"a": 5.016}, "sites": [["Ta", "4a", 0.1105, 0.1105, 0.1105], ["Si", "4a", 0.4032, 0.4032, 0.4032]], "relaxed_in": "r²SCAN", "starting_structure": "a calculated one from the Open Quantum Materials Database"}, "ground_state": {"method": "r²SCAN", "program": "dft", "energy_above_hull_meV_per_atom": 118, "magnetic_order": "none"}, "notes_on_the_results": {"notes": ["On their own k-mesh, these sums have 0.29 states per eV and atom at the Fermi level."]}, "run_times": {"this_property": ["r²SCAN single point with band energies, 2 runs (8 atoms, 432 k-points): 10 s (bands at 45 k-points) and 13 s (bands at 119 k-points) on 4 vCPUs (AMD EPYC).", "r²SCAN single point with band energies, 5 runs (8 atoms, 432 k-points): from 10 s (bands at 238 k-points) to 15 s (bands at 320 k-points) on 16 vCPUs (AMD EPYC), summing to 64 s.", "BoltzTraP2, band interpolation and Boltzmann transport, 4 runs (8 atoms): from 3 s (3 bands, 45 irreducible k-points) to 7 s (4 bands, 680 irreducible k-points) on 4 vCPUs (Intel Xeon), summing to 19 s.", "Together these used 20 vCPU-minutes."]}}